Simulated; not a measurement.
{"formula": "BaAg2Sn2", "space_group": "I4/mmm", "property": "relaxed structure and formation energy", "method": {"name": "r²SCAN", "program": "dft", "known_error": "On alloys and other crystals with few anions or none in our tests, it missed measured formation enthalpies by 0.05 eV per atom and volumes by 1.5% on average. Its competing phases and elements may have used any of our builds. Put on one zero, their energies agreed within 0.13 meV per atom in nine of ten, but about one magnetic run in fifty ended in another state."}, "notes": ["A learned potential took the relaxation's first steps, and DFT finished it. No distortion of lower symmetry was looked for, except any that an order of spins or orbitals brings, so the crystal may be unstable against one.", "The values with spin–orbit coupling rest on a further run, with no atom moved. All the others leave it out.", "The hull is built from a list of measured and predicted phases of these elements, in the same method. Most of those were relaxed by a learned potential and then loosely by DFT, which in a few left the potential's cell as it was.", "In our tests the cohesive energies of 22 transition metals missed by 0.4 eV per atom on average, and a compound carries its elements' errors in proportion.", "The states at the Fermi level are averaged over about 0.1 eV.", "A crystal with this formula and space group has been made, but this one began from another, predicted structure, and needn't have the same arrangement of atoms.", "The formation energy is relative to bcc Ba, fcc Ag and grey Sn.", "r²SCAN puts grey tin, the reference for Sn, about 0.1 eV per atom too far below white tin, the metal (against the real difference in Mehl et al., arXiv:2010.07168). So a metal's formation energy can be about 0.1 eV too high for each Sn atom, as our fit to measured intermetallics also finds, with a wide scatter. That changes its energy above the hull only where elemental Sn is a competing phase."], "structure": {"cell": {"a": 4.812, "c": 11.756}, "sites": [["Ba", "2a", 0, 0, 0], ["Ag", "4e", 0, 0, 0.3813], ["Sn", "4d", 0, 0.5, 0.25]], "relaxed_in": "r²SCAN", "before_relaxation": {"source": "a calculated one from the Alexandria database", "space_group": "I4/mmm", "cell": {"a": 4.839, "c": 11.921}, "sites": [["Ba", "2a", 0, 0, 0], ["Ag", "4e", 0, 0, 0.3823], ["Sn", "4d", 0, 0.5, 0.25]]}}, "values": {"formation_energy_eV_per_atom": -0.338, "energy_above_hull_meV_per_atom": 94, "cohesive_energy_eV_per_atom": 3.2, "band_gap_eV": 0.0, "states_at_fermi_level_per_eV_per_atom": 0.5, "unenhanced_sommerfeld_coefficient_mJ_per_K2_per_mol_of_atoms": 1.17, "density_g_per_cm3": 7.2, "volume_Å3_per_atom": 27.22, "magnetic_order": "none", "formation_energy_with_spin_orbit_eV_per_atom": -0.338, "band_gap_with_spin_orbit_eV": 0.0, "states_at_fermi_level_with_spin_orbit_per_eV_per_atom": 0.49, "dimensions_of_bonding": 3, "is_polar": false, "nearest_neighbours_Å": {"Ag–Ag": 2.79, "Ag–Sn": 2.86, "Ba–Ag": 3.68}, "neighbours": {"Ba": "8 Ag at 3.68 Å and 8 Sn at 3.80 Å", "Ag": "1 Ag at 2.79 Å, 4 Sn at 2.86 Å and 4 Ba at 3.68 Å", "Sn": "4 Ag at 2.86 Å, 4 Sn at 3.40 Å and 4 Ba at 3.80 Å [distorted cuboctahedron]"}, "lowest_mixture_of_other_formulas": [{"formula": "BaAgSn2", "space_group": "Cmcm", "share_of_atoms": 0.8, "formation_energy_eV_per_atom": -0.523, "structure_is_by_analogy": true}, {"formula": "Ag", "share_of_atoms": 0.2}], "energy_above_that_mixture_meV_per_atom": 81}, "measured": ["Measured: density 7.47 g/cm³ (ThCr2Si2 type, X-ray density, X-ray diffraction).", "Measured: volume 26.26 Å³/atom (diffraction)."], "notes_on_the_results": {"notes": ["The crystal lies 94 meV per atom above another structure of this formula, a measured one (COD 7209364) in space group I4/mmm too but with its atoms arranged differently. That structure has a formation energy of −0.432 eV per atom and 27.0 Å³ per atom, and is listed with 5 atoms in its primitive cell. On its own mesh of k-points, that structure's gap is zero in r²SCAN.", "No lower state came from starting with parallel or opposed spins."]}, "run_times": {"relaxation_and_ground_state": ["The learned potential PET-MAD, first guess at the structure, which DFT may not use (5 atoms): 14 s on 4 vCPUs (AMD EPYC).", "r²SCAN single point, 12 runs: from 6 s (5 atoms, 243 k-points, light settings) to 15 s (10 atoms, 128 k-points, spin-polarised, light settings) on 4 vCPUs (AMD EPYC), summing to 2.0 min.", "r²SCAN relaxation, 2 runs (5 atoms, 5 steps): 13 s (288 k-points) and 16 s (600 k-points) on 4 vCPUs (AMD EPYC).", "r²SCAN single point with band energies (5 atoms, 400 k-points, bands at 153 k-points): 13 s on 4 vCPUs (AMD EPYC).", "r²SCAN single point with density of states (5 atoms, 147 k-points, 1,176-point k-mesh for the density of states): 9 s on 4 vCPUs (AMD EPYC).", "r²SCAN+SOC single point with density of states (5 atoms, 147 k-points, 1,176-point k-mesh for the density of states): 15 s on 16 vCPUs (AMD EPYC).", "Together these used 16 vCPU-minutes."]}}